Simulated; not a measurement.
{"formula": "KNaMoO4", "space_group": "P2_1/m", "property": "relaxed structure and formation energy", "method": {"name": "r²SCAN", "program": "dft", "known_error": "On oxides and halides in our tests, it missed measured formation enthalpies by 0.07 eV per atom and volumes by 1% on average. Its competing phases and elements may have used any of our builds. Put on one zero, their energies agreed within 0.13 meV per atom in nine of ten, but about one magnetic run in fifty ended in another state."}, "notes": ["A learned potential took the relaxation's first steps, and DFT finished it. No distortion of lower symmetry was looked for, except any that an order of spins or orbitals brings, so the crystal may be unstable against one.", "The hull is built from a list of measured and predicted phases of these elements, in the same method. Most of those were relaxed by a learned potential and then loosely by DFT, which in a few left the potential's cell as it was.", "In our tests the cohesive energies of 22 transition metals missed by 0.4 eV per atom on average, and a compound carries its elements' errors in proportion.", "A label such as O1 counts that element's sites, in the structure's order.", "The formation energy is relative to bcc K, bcc Na, bcc Mo and O₂ molecules.", "Our list of phases has no other structure of this formula, so none was compared.", "In a wide-gap oxide of Ti, V, Nb, Ta, Mo or W, the gap in r²SCAN is typically 0 to 15% below the measured edge of absorption, by our tests."], "structure": {"cell": {"a": 6.032, "b": 6.127, "c": 7.078, "beta": 107.04}, "sites": [["K", "2e", 0.2249, 0.25, 0.4454], ["Na", "2e", 0.3135, 0.25, 0.9696], ["Mo", "2e", 0.77, 0.25, 0.8339], ["O", "2e", 0.9512, 0.25, 0.0787], ["O", "2e", 0.9503, 0.25, 0.6767], ["O", "4f", 0.4197, 0.5217, 0.2099]], "relaxed_in": "r²SCAN", "before_relaxation": {"source": "a calculated one from the Alexandria database", "space_group": "P2_1/m", "cell": {"a": 6.155, "b": 6.358, "c": 7.174, "beta": 106.81}, "sites": [["K", "2e", 0.2247, 0.25, 0.4454], ["Na", "2e", 0.3191, 0.25, 0.9793], ["Mo", "2e", 0.7761, 0.25, 0.835], ["O", "2e", 0.9506, 0.25, 0.0816], ["O", "2e", 0.9615, 0.25, 0.6819], ["O", "4f", 0.4119, 0.525, 0.2103]]}}, "values": {"formation_energy_eV_per_atom": -2.203, "energy_above_hull_meV_per_atom": 58, "cohesive_energy_eV_per_atom": 4.91, "band_gap_eV": 4.92, "gap_is_direct": false, "least_direct_gap_eV": 4.94, "density_g_per_cm3": 2.95, "volume_Å3_per_atom": 17.86, "magnetic_order": "none", "dimensions_of_bonding": 3, "is_polar": false, "nearest_neighbours_Å": {"Mo–O": 1.76, "Na–O": 2.33, "K–O": 2.64}, "neighbours": {"K": "8 O at 2.64 to 3.27 Å", "Na": "6 O at 2.33 to 2.71 Å [distorted NaO₆ trigonal prism]", "Mo": "4 O (1 at 1.76, 1 at 1.77 and 2 at 1.78 Å) [MoO₄ tetrahedron, angles 104 to 112°]", "O1": "1 Mo at 1.76 Å, 1 Na at 2.52 Å and 1 K at 2.64 Å", "O2": "1 Mo at 1.77 Å, 1 Na at 2.54 Å and 3 K (1 at 2.65 and 2 at 3.27 Å)", "O3": "1 Mo at 1.78 Å, 2 Na at 2.33 and 2.71 Å and 2 K at 2.84 and 3.07 Å"}, "shortest_distances_of_other_pairs_Å": {"Na–Mo": 3.13, "K–Na": 3.56, "K–Mo": 3.62, "Na–Na": 3.75}, "lowest_mixture_of_other_formulas": [{"formula": "K2MoO4", "space_group": "C2/m", "share_of_atoms": 0.5, "formation_energy_eV_per_atom": -2.282, "structure_is_from": "the Materials Project"}, {"formula": "Na2MoO4", "space_group": "Fd-3m", "share_of_atoms": 0.5, "formation_energy_eV_per_atom": -2.239, "structure_is_from": "the Materials Project"}], "energy_above_that_mixture_meV_per_atom": 58}, "notes_on_the_results": {"notes": ["Through its 6 O, Na shares edges with 2 Na and 2 Mo, and corners with 2 Mo. Through its 4 O, Mo shares edges with 2 Na, and corners with 2 Na. That count leaves out K.", "No moments survive from a start with parallel spins.", "The band gap is indirect, from a point near k = (0.33, 0, −0.11) to Γ. The least direct gap lies at Γ. Here k is in the reciprocal axes of the conventional cell."]}, "run_times": {"relaxation_and_ground_state": ["The learned potential PET-MAD, first guess at the structure, which DFT may not use (14 atoms): 21 s on 4 vCPUs (AMD EPYC).", "r²SCAN single point, 2 runs (14 atoms): 26 s (40 k-points, spin-polarised) and 34 s (144 k-points) on 4 vCPUs (Intel Xeon).", "r²SCAN relaxation (14 atoms, 40 k-points, 5 steps): 9 s on 16 vCPUs (Intel Xeon).", "r²SCAN single point with band energies (14 atoms, 40 k-points, bands at 103 k-points): 11 s on 16 vCPUs (Intel Xeon).", "r²SCAN single point with band energies (14 atoms, 40 k-points, bands at 15 k-points): 19 s on 4 vCPUs (Intel Xeon).", "Together these used 12 vCPU-minutes."]}}